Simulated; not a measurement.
{"formula": "Na2U3S8", "space_group": "C2/m", "property": "refractive index and optical absorption", "method": {"name": "r²SCAN+rVV10 by independent particles, moved to HSE06's gap, without excitons, local fields, phonons or spin–orbit coupling", "program": "dft"}, "notes": ["Coordinates of k are in the reciprocal axes of the conventional cell.", "The remaining notes are on the crystal's structure and ground state.", "A partly filled 5f shell has several states in r²SCAN, and a calculation can end in one that is up to 0.1 eV per atom above the lowest, with another gap and another ranking of the magnetic orders.", "The ground state's moments on uranium are the spins alone, without the orbital moments that spin–orbit coupling brings. The real moments on uranium, and their order, may be quite different, or they may vanish.", "r²SCAN puts the filled 5f levels of uranium too high and the empty ones too low, so the real gap may be much wider than r²SCAN's.", "With spin–orbit coupling a gap in r²SCAN+rVV10 is usually too narrow, so it needn't be nearer the real one than the gap without.", "r²SCAN+rVV10 can choose the wrong magnetic order, or give one to a crystal that really has none."], "caution": "Some of these results are doubtful; see the notes after them.", "values": {"refractive_index_at_589_nm": null, "onset_of_direct_absorption_at_1_per_μm_eV": null}, "structure": {"cell": {"a": 13.481, "b": 8.045, "c": 6.85, "beta": 108.14}, "sites": [["Na", "4i", 0.2773, 0, 0.8606], ["U", "2a", 0, 0, 0], ["U", "4h", 0, 0.2591, 0.5], ["S", "4i", 0.1076, 0, 0.3991], ["S", "4i", 0.386, 0, 0.5614], ["S", "8j", 0.11, 0.2273, 0.8923]], "relaxed_in": "r²SCAN+rVV10", "starting_structure": "a calculated one from the Alexandria database"}, "ground_state": {"method": "r²SCAN+rVV10", "program": "dft", "energy_above_hull_meV_per_atom": 83, "magnetic_order": "ferrimagnetic"}, "notes_on_the_results": {"notes": ["The unshifted direct gap is under 0.15 eV. The dipoles grow as one over that gap, and a shift doesn't shrink them, so the absorption near the edge can be far too high. So none of the figures in these notes is given as a value.", "Optical spectrum by independent particles, in the DFT code with r²SCAN+rVV10, without excitons, local fields, phonons or spin–orbit coupling. Every transition is moved up by 0.25 eV, which makes the least direct gap 0.35 eV, as in HSE06. That is also its band gap.", "The transition across r²SCAN+rVV10's least direct gap, at the zone-boundary point k = (0.5, 0.5, −0.5), is weak: its Kane energy 2|p|²/m is 0.26 eV, as a mean over polarisations. The first one at that point whose mean Kane energy is 1 eV or more lies 2.55 eV higher. But absorption is strong just above that gap, from transitions at other k-points, so this one doesn't describe the edge, which is given no Kane energy.", "Averaged over polarisations, absorption reaches 1 per μm (10⁴ cm⁻¹) at 0.35 eV, which is at the band gap of 0.35 eV, and 10 per μm at 0.36 eV. At 589 nm (2.10 eV) it is 3.1 per μm.", "Some polarisation reaches 1 per μm at 0.35 eV, and at 2.04 eV all of them do, a spread of 1.69 eV. The first polarisation lies along b and the last nearly perpendicular to the ab plane, 90° apart. In between, the strongest absorption falls back to 0.70 per μm, at 1.16 eV.", "Up to 7 eV, the mean ε₂, smoothed by 0.1 eV, has peaks of 22 at 0.4 eV and 5.6 at 4.7 eV.", "With the ions held, the mean permittivity is 16.14 in the static limit, for a long-wave index of 4.02 and a birefringence of 3.638. At 589 nm the mean refractive index is 2.94 (2.65 nearly perpendicular to the bc plane, 2.90 along b and 3.24 at 4° from c), with a birefringence of 0.590. That photon's energy lies above the direct gap, so the index there is the real part of a complex one, and can change fast with the wavelength. The mean index rises by 0.3673 from 656 to 486 nm, for an Abbe number of 5.3, which doesn't count, since the crystal absorbs at or near those wavelengths.", "Sunlight (AM1.5G) offers 67.7 mA/cm² above the band gap of 0.35 eV, of which a film 500 nm thick on a mirror, with no reflection at its front, absorbs 49.8. With only the radiative loss of a perfect absorber with that gap, the film's efficiency would be 5.1%.", "The shift exceeds the gap that it corrects, so the strength of the absorption near the edge is uncertain. In a magnet one shift for all transitions is crude, and those within an ion's own shell, which colour many such crystals, are missing. With uranium, spin–orbit coupling could lower the edge by anything from almost nothing to about 1.2 eV, and no value from this spectrum is corrected for that. If p, d or f levels of uranium form a band edge, spin–orbit coupling mixes them, which can brighten a weak or forbidden transition, though not one that parity forbids, and can shrink the spread between polarisations. r²SCAN+rVV10 misplaces the f levels of uranium, so the transitions from or to them are unreliable."], "on_the_method": {"known_error": "Our tests don't cover a spectrum that fails its checks."}}, "run_times": {"this_property": ["HSE06 single point with band energies, 3 runs (13 atoms, 3×3×3 k-mesh, spin-polarised): from 3.9 min (bands at 7 k-points) to 9.6 min (bands at 8 k-points) on 16 vCPUs, summing to 23 min.", "PBEsol+U single point, 2 runs (13 atoms, 9 k-points, spin-polarised): 19 to 53 s each on 4 vCPUs (Intel Xeon).", "PBEsol+U search for the lowest filling of the orbitals (13 atoms, 9 k-points, spin-polarised, light settings): 4.0 min on 4 vCPUs (Intel Xeon).", "r²SCAN+rVV10 single point with independent-particle optics, 2 runs (13 atoms, 144 k-points, spin-polarised): 2.4 min (1 k-point for the optics, 53 empty bands) and 21 min (100 empty bands, k·p interpolation between the k-points) on 16 vCPUs.", "Together these used 13 vCPU-hours."]}}